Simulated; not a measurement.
{"series": "Substitutional B at the 30° Shockley partial in diamond-cubic elements", "what_changes": "the host", "about": "These values are gathered from the members' own records, and the series may have further members that aren't given here. A pair of members is compared in the methods that have both. The methods disagree on it if two put it in opposite orders, each by more than any stated margin, and it's otherwise too close to tell if one is within that margin. Signs are counted likewise. A percentage is null where the mean size is within the margin. Agreement between methods doesn't show that they're right.", "quantities": [{"quantity": "the binding energy at the best place found, with the Fermi level at mid-gap unless a note says otherwise, in eV (positive for attraction)", "methods_and_checks": ["Plane-wave PAW DFT, on periodic arrays of dislocations 1 to 4 nm apart. r²SCAN relaxed the structures, and the other methods are single points. This kind of calculation missed its small check against measurements. In Si, r²SCAN binds neutral O 44% and neutral B 90% more strongly than measured, and neutral Au 53% more weakly, though measurements average over sites. A weaker check of sites, mostly against images of nitride alloys, passed with 9 of 10: in eight cases in GaN, AlN and diamond (four from one experiment) r²SCAN puts the solute on the observed side of the core, as its size alone would, and in GaN it picks the dislocation that gathers more Al, but not the one that gathers more Mg. Binding energies in other hosts, and the charge levels, are unchecked."], "members": [{"member": "diamond", "note": "Its charge is −1 at the core and −1 in the perfect crystal.", "r²SCAN": 0.54, "HSE06": 0.56, "dielectric-dependent r²SCAN hybrid": 0.57}, {"member": "Si", "note": "Its charge is −1 at the core and −1 in the perfect crystal.", "r²SCAN": 0.25, "HSE06": 0.26, "dielectric-dependent r²SCAN hybrid": 0.26}, {"member": "Ge", "note": "Its charge is −1 at the core and −1 in the perfect crystal. Its record lists doubts.", "r²SCAN": 0.24, "HSE06": 0.25, "dielectric-dependent r²SCAN hybrid": 0.25}], "agreement": {"margin": 0.03, "all methods": {"on_each_member's_sign": {"agree": 3, "disagree": 0}, "on_each_pair's_order": {"agree": 2, "disagree": 0, "too_close_to_tell": 1}}, "HSE06 against r²SCAN": {"on_each_member's_sign": {"agree": 3, "disagree": 0}, "on_each_pair's_order": {"agree": 2, "disagree": 0, "too_close_to_tell": 1}, "mean_difference": 0.0133, "mean_absolute_difference_as_percent_of_the_mean_size": 3.9, "mean_absolute_difference_in_changes_between_members_as_percent_of_their_mean_size": 3.3}, "dielectric-dependent r²SCAN hybrid against r²SCAN": {"on_each_member's_sign": {"agree": 3, "disagree": 0}, "on_each_pair's_order": {"agree": 2, "disagree": 0, "too_close_to_tell": 1}, "mean_difference": 0.0167, "mean_absolute_difference_as_percent_of_the_mean_size": 4.9, "mean_absolute_difference_in_changes_between_members_as_percent_of_their_mean_size": 6.7}}}]}